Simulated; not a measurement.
{"formula": "Sc4Si3", "space_group": "I-43d", "property": "relaxed structure and formation energy", "method": {"name": "r²SCAN", "program": "dft", "known_error": "On alloys and other crystals with few anions or none in our tests, it missed measured formation enthalpies by 0.05 eV per atom and volumes by 1.5% on average. Its competing phases and elements may have used one too. Put on one zero, their energies agreed within 0.13 meV per atom in nine of ten, but about one magnetic run in fifty ended in another state."}, "notes": ["A learned potential took the relaxation's first steps, and DFT finished it. No distortion of lower symmetry was looked for, except any that an order of spins or orbitals brings, so the crystal may be unstable against one.", "The hull is built from a list of measured and predicted phases of these elements, in the same method. Most of those were relaxed by a learned potential and then loosely by DFT, which in a few left the potential's cell as it was.", "In our tests the cohesive energies of 22 transition metals missed by 0.4 eV per atom on average, and a compound carries its elements' errors in proportion.", "The states at the Fermi level are averaged over about 0.1 eV.", "The formation energy is relative to hcp Sc (ferromagnetic in r²SCAN, unlike the real metal; the moments lower it by about 40 meV per atom) and diamond Si.", "Our list of phases has no other structure of this formula, so none was compared."], "structure": {"cell": {"a": 8.189}, "sites": [["Sc", "16c", 0.0691, 0.0691, 0.0691], ["Si", "12a", 0.375, 0, 0.25]], "relaxed_in": "r²SCAN", "before_relaxation": {"source": "a calculated one from the Open Quantum Materials Database", "space_group": "I-43d", "cell": {"a": 8.175}, "sites": [["Sc", "16c", 0.0696, 0.0696, 0.0696], ["Si", "12a", 0.375, 0, 0.25]]}}, "values": {"formation_energy_eV_per_atom": -0.772, "energy_above_hull_meV_per_atom": 63, "cohesive_energy_eV_per_atom": 5.07, "band_gap_eV": 0.0, "states_at_fermi_level_per_eV_per_atom": 0.13, "unenhanced_sommerfeld_coefficient_mJ_per_K2_per_mol_of_atoms": 0.31, "density_g_per_cm3": 3.19, "volume_Å3_per_atom": 19.61, "magnetic_order": "none", "dimensions_of_bonding": 3, "is_polar": false, "nearest_neighbours_Å": {"Sc–Si": 2.71}, "neighbours": {"Sc": "6 Si (3 at 2.71 and 3 at 2.96 Å) and 5 Sc (3 at 3.17 and 2 at 3.55 Å)", "Si": "8 Sc (4 at 2.71 and 4 at 2.96 Å)"}, "shortest_distances_of_other_pairs_Å": {"Si–Si": 3.83}, "lowest_mixture_of_other_formulas": [{"formula": "Sc5Si3", "space_group": "P6_3/mcm", "share_of_atoms": 0.571, "formation_energy_eV_per_atom": -0.81, "structure_is_from": "the Materials Project"}, {"formula": "ScSi", "space_group": "Cmcm", "share_of_atoms": 0.429, "formation_energy_eV_per_atom": -0.87, "structure_is_from": "the Materials Project"}], "energy_above_that_mixture_meV_per_atom": 63}, "notes_on_the_results": {"notes": ["No lower state came from starting with parallel spins.", "It has no gap, as the valence and conduction bands overlap, by at least 0.22 eV."]}, "run_times": {"relaxation_and_ground_state": ["The learned potential PET-MAD, first guess at the structure, which DFT may not use (14 atoms): 19 s on 4 vCPUs (AMD EPYC).", "r²SCAN single point, 5 runs (14 atoms): from 7 s (5×5×5 k-mesh, light settings) to 20 s (7×7×7 k-mesh) on 4 vCPUs (AMD EPYC), summing to 73 s.", "r²SCAN relaxation (14 atoms, 6×6×6 k-mesh, 5 steps): 16 s on 16 vCPUs (AMD EPYC).", "r²SCAN single point with band energies, 4 runs (14 atoms, 6×6×6 k-mesh): from 9 s (bands at 50 k-points) to 17 s (bands at 132 k-points) on 16 vCPUs (AMD EPYC), summing to 54 s.", "r²SCAN single point with band energies (14 atoms, 6×6×6 k-mesh, bands at 8 k-points): 14 s on 4 vCPUs (AMD EPYC).", "Together these used 26 vCPU-minutes."]}}